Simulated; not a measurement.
{"formula": "CuNb3Se6", "space_group": "P6_3/mcm", "property": "relaxed structure and formation energy", "method": {"name": "r²SCAN", "program": "dft", "known_error": "On compounds other than oxides and halides in our tests, it missed measured formation enthalpies by 0.06 eV per atom and volumes by 1.6% on average. Its competing phases and elements may have used any of our builds. Put on one zero, their energies agreed within 0.13 meV per atom in nine of ten, but about one magnetic run in fifty ended in another state."}, "notes": ["A learned potential took the relaxation's first steps, and DFT finished it. No distortion of lower symmetry was looked for, except any that an order of spins or orbitals brings, so the crystal may be unstable against one.", "The hull is built from a list of measured and predicted phases of these elements, in the same method. Most of those were relaxed by a learned potential and then loosely by DFT, which in a few left the potential's cell as it was.", "In our tests the cohesive energies of 22 transition metals missed by 0.4 eV per atom on average, and a compound carries its elements' errors in proportion.", "The states at the Fermi level are averaged over about 0.1 eV.", "A label such as Nb1 counts that element's sites, in the structure's order.", "The formation energy is relative to fcc Cu, bcc Nb and trigonal Se.", "Our list of phases has no other structure of this formula, so none was compared."], "values": {"formation_energy_eV_per_atom": -0.892, "energy_above_hull_meV_per_atom": 24, "cohesive_energy_eV_per_atom": 4.73, "band_gap_eV": 0.0, "states_at_fermi_level_per_eV_per_atom": 0.65, "unenhanced_sommerfeld_coefficient_mJ_per_K2_per_mol_of_atoms": 1.54, "density_g_per_cm3": 6.62, "volume_Å3_per_atom": 20.47, "magnetic_order": "none", "dimensions_of_bonding": 3, "is_polar": false, "nearest_neighbours_Å": {"Cu–Se": 2.57, "Nb–Se": 2.6}, "neighbours": {"Cu": "6 Se at 2.57 Å and 2 Nb at 3.21 Å [CuSe₆ octahedron]", "Nb1": "6 Se at 2.63 Å, 2 Cu at 3.21 Å and 6 Nb at 3.51 Å [NbSe₆ trigonal prism]", "Nb2": "6 Se at 2.60 Å and 6 Nb at 3.51 Å [NbSe₆ trigonal prism]", "Se": "1 Cu at 2.57 Å and 3 Nb (2 at 2.60 and 1 at 2.63 Å)"}, "lowest_mixture_of_other_formulas": [{"formula": "Nb5Se8", "space_group": "P6_3/mmc", "share_of_atoms": 0.433, "formation_energy_eV_per_atom": -1.043, "structure_is_by_analogy": true}, {"formula": "NbSe2", "space_group": "P6_3/mmc", "share_of_atoms": 0.3, "formation_energy_eV_per_atom": -1.006, "structure_is_from": "the Materials Project"}, {"formula": "Cu3NbSe4", "space_group": "P-43m", "share_of_atoms": 0.267, "formation_energy_eV_per_atom": -0.609, "structure_is_from": "the Materials Project"}], "energy_above_that_mixture_meV_per_atom": 24}, "structure": {"cell": {"a": 6.073, "c": 12.822}, "sites": [["Cu", "2b", 0, 0, 0], ["Nb", "2a", 0, 0, 0.25], ["Nb", "4c", "1/3", "2/3", 0.25], ["Se", "12k", 0.3376, 0, 0.1213]], "relaxed_in": "r²SCAN", "before_relaxation": {"source": "a guess, made by putting other elements into another crystal's structure, and relaxing or resizing it with learned potentials", "space_group": "P6_3/mcm", "cell": {"a": 6.085, "c": 12.817}, "sites": [["Cu", "2b", 0, 0, 0], ["Nb", "2a", 0, 0, 0.25], ["Nb", "4c", "1/3", "2/3", 0.25], ["Se", "12k", 0.3372, 0, 0.1214]]}}, "notes_on_the_results": {"notes": ["Through its 6 Se, Cu shares faces with 2 Nb, and corners with 12 Nb. Through its 6 Se, Nb1 shares faces with 2 Cu, and edges with 6 Nb. Through its 6 Se, Nb2 shares edges with 6 Nb, and corners with 6 Cu.", "The relaxed crystal is itself among the listed phases, one built by analogy with a form of SnNb₃S₆.", "No lower state came from starting with parallel or opposed spins."]}, "run_times": {"relaxation_and_ground_state": ["The learned potential PET-MAD, first guess at the structure, which DFT may not use (20 atoms): 12 s on 4 vCPUs (AMD EPYC).", "r²SCAN single point, 2 runs (20 atoms): 23 s (108 k-points, light settings) and 40 s (32 k-points, spin-polarised) on 4 vCPUs (Intel Xeon).", "r²SCAN single point, 10 runs (20 atoms): from 6 s (108 k-points, spin-polarised, light settings) to 22 s (256 k-points) on 16 vCPUs, summing to 2.3 min.", "r²SCAN relaxation, 2 runs (20 atoms): 7 s (108 k-points, 5 steps) and 11 s (256 k-points, 4 steps) on 16 vCPUs (AMD EPYC).", "r²SCAN single point with band energies (20 atoms, 147 k-points, bands at 72 k-points): 14 s on 16 vCPUs (AMD EPYC).", "Together these used 50 vCPU-minutes."]}}